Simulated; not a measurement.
{"formula": "V2Ru", "space_group": "C2/m", "property": "optical response and colour of a metal", "method": {"name": "r²SCAN", "program": "dft", "known_error": "In our tests on 21 metals, its reflectance near 633 nm missed the measured one by 4 percentage points in the median, but by 19 to 28 in copper, TiN and AuAl₂, and in an earlier test by 38 in VN."}, "notes": ["The spectrum is that of independent particles, without local fields or spin–orbit coupling. The free electrons' damping isn't calculated, but taken as 0.1 eV. The transitions between bands are smeared by 0.1 eV, and their lifetimes, which would smooth peaks and dips, are left out.", "A reflectance is a flat surface's at normal incidence, and the colour is that of its mirror reflection in daylight. They and ε are means over polarisations. The film is free-standing and has that mean ε, and the sunlight is AM1.5G. The sphere is far smaller than the wavelength, and a value for a range is a mean over photon energy. The dip is the lowest clear local minimum from 390 to 750 nm, and its place is only rough.", "The lowest plasmon is taken as the first energy at which ε₁ rises through zero with an ε₂ under 2, or under 5 if that zero is sharp. The strongest peak of energy loss can lie far higher. Over 8 eV ε₁ often grazes zero, so the plasmon can be many eV wide, and another zero could have counted. Its energy hasn't been tested against measurement."], "caution": "The crystal's structure or ground state is in some doubt; see the notes after the results.", "values": {"unscreened_plasma_energy_of_free_electrons_eV": 5.54, "least_unscreened_plasma_energy_over_polarisations_eV": 5.2, "polarisation_of_plasmon_and_onset": "in the direction in which the crystal conducts best", "lowest_plasmon_eV": 10.61, "interband_onset_eV": null, "reflectance_percent": {"450 nm": 61, "550 nm": 59, "633 nm": 59, "650 nm": 59}, "permittivity_at_633_nm": {"ε1": 3.6, "ε2": 32}, "dip_in_reflectance": {"wavelength_nm": 580, "reflectance_percent": 59}, "interband_ε2": {"0.5 eV": 84, "0.75 eV": 54, "1 eV": 45, "1.25 eV": 42, "1.5 eV": 39, "2 eV": 31, "3 eV": 30, "5 eV": 11}, "colour_CIELAB": {"L*": 82, "a*": 0, "b*": -2, "C*": 2}, "sunlight_absorbed_by_an_opaque_piece_percent": 35, "daylight_through_a_10_nm_film_percent": 12, "width_of_hyperbolic_range_eV": 0.0, "absorption_of_a_small_sphere_in_water_um2_per_um3": {"400 to 700 nm": 8.0, "700 to 1350 nm": 3.5}, "mean_interband_ε2_from_800_to_2500_nm": 49}, "structure": {"cell": {"a": 8.985, "b": 4.183, "c": 5.121, "beta": 124.49}, "sites": [["V", "4i", 0.002, 0, 0.251], ["V", "4i", 0.3384, 0, 0.252], ["Ru", "4i", 0.3255, 0, 0.7454]], "relaxed_in": "r²SCAN", "starting_structure": "a calculated one from the Alexandria database"}, "ground_state": {"method": "r²SCAN", "program": "dft", "energy_above_hull_meV_per_atom": 47, "magnetic_order": "none"}, "notes_on_the_results": {"notes": ["The free electrons' plasma energy is 5.54 eV (5.8 along b, 5.6 nearly perpendicular to the ab plane and 5.2 at 7° from a). The plasmon is given for light polarised in the direction in which the crystal conducts best. That polarisation's ε₁ first rises through zero at 1.54 eV, but with an ε₂ of 35 that is too damped to count as a plasmon. The lowest zero that is sharp, or has little loss, is the plasmon at 10.61 eV.", "For light polarised in the direction in which the crystal conducts best, the ε₂ of the transitions between bands is already over 1 at 0.3 eV, the lowest energy that is looked at, so no onset is given. A clear window, in which it stays under 1 just above the plasmon, is looked for only where the plasmon lies under 5 eV.", "At 633 nm, depending on the polarisation, the reflectance runs from 58 to 61%, a contrast of 3 points.", "The absorption of a small sphere of it in water has no strong, clear peak between 0.5 and 5 eV, but rises to 37 μm² per μm³ by 5 eV. The sphere's plasmon needs ε₁ near −3.5 and a small ε₂.", "From 1.10 eV to 1.83 eV, ε₁ is negative for one polarisation and positive for another, and that is the widest of several such stretches. But to count as hyperbolic it has to be larger in size than ε₂ in both, and no such range is 0.05 eV wide. Within that stretch it comes nearest at 1.32 eV, where ε is −4.8 + 43i nearly perpendicular to the bc plane and 5.1 + 45i at 4° from c.", "The remaining notes are on the crystal's structure and ground state.", "The crystal lies 47 meV per atom above another structure of this formula, one from OQMD in space group I4/mmm."]}, "run_times": {"this_property": ["r²SCAN single point with independent-particle optics (6 atoms, 756 k-points, 378-point k-mesh for the optics, 100 bands, k·p interpolation between the k-points): 2.3 min on 4 vCPUs (Intel Xeon)."]}}